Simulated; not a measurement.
{"formula": "Rb2NpBr2Cl4", "space_group": "I4/mmm", "property": "orbital make-up of the electronic states", "method": {"name": "r²SCAN+U (U = 1 eV on Np), with Löwdin's projections of the states", "program": "dft", "known_error": "We haven't tested it with a U on an f shell, and without a U another choice of orbitals often changes a share by 10 to 60% of itself, and typically moves a centre by 0.1 eV, or by 0.3 for an early metal's d and 0.7 for a metal's p."}, "notes": ["The DFT code projects the states on free atoms' orbitals, made orthogonal by Löwdin's method, and our own script averages over energy, so counts and shares are approximate.", "A shell's centre is the mean energy of the middle 80% of its filled states, over all its element's atoms, and its marks are the means around their 10% and 90% points. Its count includes its share of the bonds, so a formally empty shell has one too.", "Energies are from the valence-band top, and states are counted down to −12 eV, or −17 for Rb 4p, Np 6d, Br 4p and Cl 3p. A shell may have gaps between its marks, so its centre is a mean and needn't be a level. Weight in a distant band can pull a mark far out, and the centre too.", "The U lowers the filled states of the shell that it acts on and raises the empty ones, so these figures depend on its size.", "In reality the 5f states of Np are much changed by spin–orbit coupling and by correlation, which are left out, so their figures are only a rough guide.", "The shares of the highest filled and the lowest empty state are means over any states that are degenerate with them. Those within 0.3 eV can differ, since a flatter band nearby can outweigh that state.", "The rest of the states lies in shells that aren't named, such as most elements' outer s, or in no orbital, as between the atoms. Most metals' empty p shells aren't projected on, so their neighbours' counts and shares take in part of that weight.", "The d shell of Np is wide enough to take in part of the neighbours' states, so its weight in the filled states can be too high.", "These states are calculated without spin–orbit coupling, which would split Br 4p and Rb 4p.", "The remaining notes are on the crystal's structure and ground state.", "The ground state's moments on neptunium are the spins alone, without the orbital moments that spin–orbit coupling brings. The real moments on neptunium, and their order, may be quite different, or they may vanish.", "With spin–orbit coupling a gap in r²SCAN+U is usually too narrow, so it needn't be nearer the real one than the gap without.", "r²SCAN+U can choose the wrong magnetic order, or give one to a crystal that really has none."], "caution": "The crystal's structure or ground state is in some doubt; see the notes after the results.", "structure": {"cell": {"a": 7.473, "c": 10.831}, "sites": [["Rb", "4d", 0, 0.5, 0.25], ["Np", "2a", 0, 0, 0], ["Br", "4e", 0, 0, 0.2562], ["Cl", "8h", 0.2458, 0.2458, 0]], "relaxed_in": "r²SCAN+U (U = 1 eV on Np)", "starting_structure": "a calculated one from the Alexandria database"}, "values": {"filled_shells": {"Rb 4p": {"electrons_per_atom": 6.0, "centre_eV": -9.36, "lower_mark_eV": -9.4, "upper_mark_eV": -9.3}, "Np 6d": {"electrons_per_atom": 2.2, "centre_eV": null, "lower_mark_eV": null, "upper_mark_eV": -1.7}, "Np 5f": {"electrons_per_atom": 3.8, "centre_eV": -0.68, "lower_mark_eV": -1.8, "upper_mark_eV": 0.0}, "Br 4p": {"electrons_per_atom": 5.4, "centre_eV": -1.12, "lower_mark_eV": -2.2, "upper_mark_eV": -0.4}, "Cl 3p": {"electrons_per_atom": 5.4, "centre_eV": -1.68, "lower_mark_eV": -2.6, "upper_mark_eV": -0.7}}, "shares_within_0.3_eV_of_the_valence_band_top_percent": {"Np 5f": 59, "Cl 3p": 22, "Br 4p": 19, "the rest": 1}, "shares_within_0.3_eV_of_the_conduction_band_bottom_percent": {"Np 5f": 85, "Cl 3p": 9, "Br 4p": 4, "the rest": 2}, "shares_of_the_highest_filled_state_percent": {"Np 5f": 54, "Br 4p": 25, "Cl 3p": 20, "the rest": 1}, "shares_of_the_lowest_empty_state_percent": {"Np 5f": 84, "Br 4p": 10, "Cl 3p": 4, "the rest": 2}}, "ground_state": {"method": "r²SCAN+U", "program": "dft", "energy_above_hull_meV_per_atom": 7, "magnetic_order": "antiferromagnetic", "kind_of_order_is_decided_in_this_method": false}, "notes_on_the_results": {"notes": ["Part of Np 6d lies far down, among the s bands, which pull its lower mark down to −13.9 eV, and can pull its centre too, which comes out at −4.21 eV, so neither is given as a value.", "The highest energy at which Rb 4p holds most of the states is −9.29 eV, and the next band begins 6.15 eV above that.", "The remaining notes are on the crystal's structure and ground state.", "The magnetic order is undecided, since the lowest states are too close to rank with confidence. The spins lie 7.5 Å or more apart and hardly couple, so they would be paramagnetic at all but the lowest temperatures.", "The gap depends on the order: in r²SCAN+U and on the same k-points, another state, with a net moment of 3.0 μB per formula unit, has a gap that is 0.17 eV narrower.", "The electrons with a U may settle in several states, and this is the lowest that a search found in this cell."]}, "run_times": {"this_property": ["r²SCAN+U single point with density of states (18 atoms, 48 k-points, 320-point k-mesh for the density of states, spin-polarised): 58 s on 16 vCPUs (Intel Xeon)."]}}